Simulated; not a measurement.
{"formula": "Fe3Ge", "space_group": "Fm-3m", "property": "surface energy and work function", "of": {"face": "(1 1 1)", "terminations": ["Fe, with Fe at 0.83 Å and Fe at 1.66 Å beneath it as cut", "Ge, with Fe at 0.83 Å beneath it as cut"]}, "method": {"name": "r²SCAN on a slab", "program": "dft", "known_error": "In our r²SCAN tests on four faces of Fe and Ni, work functions were 0.25 to 1.0 eV too low, and Fe's mean surface energy matched measurement; other magnets' are untested."}, "notes": ["The slab was started in the crystal's magnetic order, and no other was tried at the face.", "The surface stress is rough: in our test on one face of a metal, it went from 0.8 to 1.9 N/m with the mesh and the thickness.", "The moments are sizes, for each element's outermost atoms, however deep those lie. Each is within a sphere whose radius is about 0.4 of its atom's shortest bond, so a change in that bond at the face changes the value by that alone.", "The cut breaks 48.8 Fe–Ge (2.49 to 2.88 Å) and 34.9 Fe–Fe (2.49 to 2.88 Å) bonds per nm², for the two new faces together.", "The slab's two sides differ, so its energy and stress are their means, and any pair of numbers is in the order of the terminations.", "The slab is bare and stoichiometric. A learned potential (PET-OMat) chose its cut and starting positions, from which r²SCAN relaxed it, with its middle held. A reconstruction may have been missed, and no other thickness was tried.", "The remaining notes are on the crystal's structure and ground state.", "A real form can lie above another if it is made at high pressure or temperature. DFT can also misrank two forms, as r²SCAN puts rutile above anatase, and hcp Co above bcc.", "r²SCAN puts the magnetic metals Cr, Fe and Co too low in energy beside many of their compounds, so one that has been made can seem unstable, most of all where that element is among its competing phases.", "r²SCAN can give a metal moments that are too large, or that the real one lacks, and can choose the wrong order."], "structure": {"cell": {"a": 5.753}, "sites": [["Fe", "4a", 0, 0, 0], ["Fe", "8c", 0.25, 0.25, 0.25], ["Ge", "4b", 0.5, 0.5, 0.5]], "relaxed_in": "r²SCAN", "starting_structure": "a calculated one from the Materials Project", "slab": {"atoms": 16, "thickness_A": 13.3, "surface_cell": {"a": 4.07, "b": 4.07, "gamma": 120.0}}}, "values": {"mean_surface_energy_J_per_m2": 1.95, "work_function_eV": [3.84, 4.95], "mean_tensile_surface_stress_averaged_over_directions_N_per_m": 1.5, "outer_atoms_move_out_from_slab_middle_A": [{"Fe": -0.05}, {"Ge": -0.04}], "moment_within_spheres_of_topmost_atoms_μB": [{"Fe": 3.2}, {"Fe": 2.65}], "their_moment_within_spheres_in_the_crystal_μB": [{"Fe": 2.41}, {"Fe": 2.41}]}, "ground_state": {"method": "r²SCAN", "program": "dft", "energy_above_hull_meV_per_atom": 65, "magnetic_order": "ferromagnetic"}, "notes_on_the_results": {"notes": ["Another cut of this face gives 1.91 J/m², as the mean of its two sides.", "Another cut of this face gives 1.85 J/m².", "The remaining notes are on the crystal's structure and ground state.", "The crystal lies 65 meV per atom above another structure of this formula, one from the Materials Project in space group Pm-3m."]}, "run_times": {"this_property": ["The learned potential PET-OMat, first guess at the structure, which DFT may not use (4 atoms): 7 s on 4 vCPUs (AMD EPYC).", "The learned potential PET-OMat, screening and relaxations of candidate slabs, 3 runs (at most 96 atoms): from 14 s (1 face) to 48 s (7 faces) on 16 vCPUs, summing to 92 s.", "r²SCAN relaxation in a fixed cell, 6 runs (spin-polarised, cell with vacuum): from 82 s (16 atoms, 81 k-points, 4 steps) to 14 min (32 atoms, 54 k-points, 6 steps) on 16 vCPUs, summing to 49 min.", "r²SCAN single point, 8 runs (spin-polarised): from 90 s (16 atoms, 196 k-points, cell with vacuum) to 13 min (32 atoms, 112 k-points, cell with vacuum) on 16 vCPUs, summing to 45 min.", "r²SCAN single point, 3 runs (4 atoms, spin-polarised): from 1.9 min (4,508 k-points) to 7.0 min (4,480 k-points) on 4 vCPUs (AMD EPYC), summing to 11 min.", "Together these used 26 vCPU-hours.", "These runs were for 6 cuts of its faces together."]}}